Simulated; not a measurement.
{"formula": "SnTa2O6", "space_group": "C2/c", "property": "point defect", "of": {"defect": "Sn on Ta's site"}, "method": {"name": "HSE06 supercell at one k-point, with the atoms held where r²SCAN left them after a search in PBEsol, and corrected for its size", "program": "VASP 6.6.1, with our DFT code for the band gap and the permittivities, and pydefect 0.10.1 for the correction", "known_error": "This sort of defect wasn't checked systematically, but donors' levels deeper than 0.1 eV were 0.3 eV from measured ones on average, and anion vacancies' 0.5 eV; it binds localised holes less deeply than our study in r²SCAN, by up to 2 eV in the widest gaps."}, "notes": ["Charges from +1 to −1 were calculated, in a supercell of 72 atoms whose images lie 10.4 Å apart. There, at one mean-value k-point, away from Γ, VASP relaxed eight defect structures with PBEsol, and then, with r²SCAN, the best at each charge that the defect held. A relaxation stops, often at its first step in the second functional, once it is predicted to gain under 4 meV more in the first or 8 meV in the second, and that gain is counted. One that runs out of steps may have up to 50 meV left. The size correction (after Kumagai and Oba) uses a static permittivity of 21 to 123 by axis.", "Only the nearest neighbours are listed, so longer bonds may be left out.", "In such a compound of Ta, HSE06's gap may be too wide as well as too narrow, and the levels' depths err with it.", "The remaining notes are on the crystal's structure and ground state.", "The gap in r²SCAN is typically 20 to 30% too narrow, by our tests."], "structure": {"cell": {"a": 17.264, "b": 4.87, "c": 5.556, "beta": 91.38}, "sites": [["Sn", "4e", 0, 0.2289, 0.25], ["Ta", "8f", 0.1699, 0.2434, 0.6635], ["O", "8f", 0.073, 0.08, 0.5945], ["O", "8f", 0.1442, 0.4594, 0.928], ["O", "8f", 0.2188, 0.062, 0.3515]], "relaxed_in": "r²SCAN", "starting_structure": "a calculated one from the Materials Project"}, "values": {"host_band_gap_eV": 3.03, "stable_charges": [0, -1], "further_charges_may_be_stable": true, "transition_levels": [{"charges": "0/-1", "above_valence_band_eV": 0.35, "below_conduction_band_eV": 2.69}]}, "ground_state": {"method": "r²SCAN", "program": "our DFT code", "energy_above_hull_meV_per_atom": 0, "magnetic_order": "none"}, "notes_on_the_results": {"notes": ["VASP then ran HSE06 on two of the defect's structures and on the perfect cell, with the atoms held. Those are the states that were stable in r²SCAN or might become so, and the hybrid hasn't tested any other charge. The valence-band top is the perfect cell's highest level, moved by r²SCAN's step from its k-point to the true top, and the gap of 3.0 eV is HSE06's by our DFT code. These values leave out spin–orbit coupling, which narrows the ground state's gap by 0.05 eV.", "As the Fermi level rises through the gap, the defect's charge goes from 0 to −1. (0/−1) lies 0.35 eV above the valence-band top and 2.69 eV below the conduction-band bottom. No positive state was found to be stable in the gap (but no starting structure put a second hole into the first one's distortion).", "Counting from the valence-band top, the study from r²SCAN's energies, in the same gap, has (0/−1) at 0.62 eV. That study's energy at a charge of 0 isn't plain r²SCAN's, whose self-interaction tends to spread a carrier. The trapped hole's energy is taken from its orbital, as calculated in the same structure without that carrier.", "At a charge of −1, it has 6 O at 2.00 to 2.13 Å, where Ta had 6 O at 1.87 to 2.15 Å. At a charge of 0, with one unpaired electron and 46% of the atoms' spin on one Sn, it has 6 O at 1.99 to 2.13 Å, where Ta had 6 O at 1.87 to 2.15 Å.", "With self-interaction taken out, the study in r²SCAN traps a hole 0.62 eV from the valence-band top, at a charge of 0. Methods can differ by half an eV or more on such a carrier, even on one structure.", "The remaining notes are on the crystal's structure and ground state.", "The crystal's relaxation began in space group Cc with 18 atoms in the primitive cell, and ended within 0.03 Å of the higher symmetry of space group C2/c."]}, "run_times": {"this_property": ["Our DFT code, r²SCAN single point (18 atoms, 36 k-points): 8 s on 4 vCPUs (AMD EPYC).", "Our DFT code, HSE06 single point with band energies (18 atoms, 36 k-points, bands at 3 k-points): 67 s on 16 vCPUs (AMD EPYC).", "Our DFT code, r²SCAN single point with band energies (18 atoms, 100 k-points, bands at 4 k-points): 13 s on 4 vCPUs (AMD EPYC).", "Our DFT code, r²SCAN DFPT Γ-point phonons, permittivity and Born charges with their ground state (18 atoms, 72 k-points, further k-points of its own for the field's response): 49 s on 16 vCPUs (AMD EPYC).", "pydefect, finite-size charge corrections, 14 runs: 2 to 3 s each on 4 vCPUs (AMD EPYC), summing to 35 s.", "Its runs, timed or not, include those on the perfect crystal, and the semilocal search for the defect's structures."]}}